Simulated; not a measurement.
{"material": "amorphous SiO₂/largely crystalline HfO₂ with an oxide layer of Bi", "family": "dipole layers between amorphous silica and largely crystalline hafnia", "design": {"dopant": "Bi", "codopant": null, "share": 50}, "added_cations_1e14_per_cm2": {"Bi": 7.26}, "method": "Learned potentials made this structure. NEP89 quenched the two films, and PET-MAD relaxed them, and then, with every mass set to 25 u, melted the middle of the stack at 5000 K, held it at 3200 K for 4.5 ps, cooled it to 1400 K in 9 ps and then to 100 K, and relaxed it. r²SCAN at 500 eV (PAW, Γ point, dipole correction) then relaxed it for up to 12 steps, towards 0.12 eV/Å. Atoms tagged 0 stayed where the potentials put them, and those tagged 2 moved as one body. The undoped stacks' and crystalline oxides' values were calculated beforehand in the DFT code, with the same PAW files. A threshold shift is the vacuum step of a blank, which is the same stack with a layer of HfO₂, less this stack's.", "check_against_measurements": "This method missed its check: for six elements, differences between mean shifts were 0.32 V off, where 0.25 was allowed and predicting no change gives 0.44. That supports a large change's direction, and not its size. The other quantities are unchecked. No measured shift was compared for Bi.", "limits": "There is no silicon channel, gate metal or fixed charge, and the layer was put at the interface by hand. The potentials have no explicit long-range electrostatics. PET-MAD's energies favour large dipoles more than r²SCAN's do, so it probably exaggerates differences between layers. The slab's free faces can set its gap. The melt's height is fixed by an assumed volume for each oxide, which the added thickness mostly repeats.", "note": "This is one small glass. Its step scatters from glass to glass by 0.6 to 1.2 V, depending on the layer, so only the mean of many is a prediction. A state's shares are as the DFT code divides it among the atoms, and another division would give other shares.", "zero_of_the_shifts": "The blank only adds HfO₂ to HfO₂, which should shift nothing, yet its vacuum step lies 0.26 ± 0.05 V from that of the stack with no layer, for an unknown cause. So the zero of these shifts is unsure by about that much, and those from the blank were mostly more negative than the measured ones.", "threshold_shift_of_all_cells_V": {"mean": -0.673, "standard_error": 0.064, "cells": 128, "mean_from_the_stack_with_no_layer": -0.408}, "r2SCAN": {"vacuum_step_hafnia_less_silica_eV": -0.391, "slab_gap_eV": 3.486, "highest_filled_state_shares": {"O": 0.95, "Si": 0.0, "Hf": 0.04, "Bi": 0.01}, "lowest_empty_state_shares": {"O": 0.44, "Si": 0.01, "Hf": 0.04, "Bi": 0.51}, "threshold_shift_V": -0.898, "largest_force_left_eV_per_angstrom": 0.068, "dopants": {"Bi": {"effective_coordination_number": 3.41, "oxygen_bond_angstrom": 2.162, "share_of_its_oxygens_on_Si": 0.19, "share_of_its_oxygens_on_Hf": 0.67}}, "Si_O_Si_bridges": 46, "oxygens_on_one_Si": 4, "O_O_bonds": 0}, "structure_from_the_learned_potentials": {"cell_angstrom": [10.5, 10.5, 30.0], "elements": "O O O Si O Si Si Si Si O O O Si O O Si O O Si O Si O O Si O Si O Si O Si O O O O O Si O O Si O Si O O O O O O Si O O O O O O O Si O Si Si Si Si O Si O O O O O Si O O O O Hf O Hf Hf O O O O O O O O O Hf Hf O O O Hf O Hf O O O O Hf O Hf O O O Hf O Hf Hf O O O O Hf Hf Hf O Hf Hf O Hf O O O Hf Hf Hf O O O Hf O Hf O O O O O O O O Hf O O O Bi O Bi O O O O Bi Bi Bi O O Bi O O O Bi O O Bi", "tags": "10100111100101111100001100001000111111010101001000010001111010110101010022122122122221112121112222212211211121221221111211112212122111212111122211111111111111111111", "positions_angstrom": [[6.241, 4.335, 11.901], [8.64, 5.703, 7.693], [2.706, 9.942, 9.074], [5.654, 4.928, 6.883], [6.681, 10.021, 8.992], [6.172, 1.012, 9.326], [1.321, 3.066, 11.139], [5.268, 3.606, 12.981], [1.287, 4.609, 9.319], [6.353, 4.644, 8.329], [8.553, 8.902, 7.574], [0.362, 3.306, 9.769], [1.719, 0.686, 8.674], [6.514, 9.048, 15.411], [0.355, 2.878, 12.422], [0.032, 10.115, 10.489], [4.78, 1.172, 10.118], [5.943, 3.48, 14.455], [2.967, 1.622, 6.105], [2.766, 3.223, 5.794], [8.082, 9.222, 9.072], [2.188, 3.916, 8.162], [7.882, 7.965, 10.029], [9.362, 3.075, 13.106], [8.873, 7.211, 5.546], [7.969, 4.474, 8.54], [9.904, 9.843, 5.534], [2.728, 4.519, 6.747], [8.343, 1.82, 12.795], [0.227, 0.651, 6.075], [0.451, 7.987, 6.915], [4.494, 1.259, 5.611], [2.025, 2.924, 15.18], [9.193, 10.228, 9.603], [8.169, 4.755, 10.112], [2.347, 8.455, 9.5], [0.976, 0.892, 10.1], [5.548, 8.284, 11.349], [8.563, 2.838, 6.152], [4.98, 2.031, 12.579], [8.208, 5.837, 6.122], [7.358, 1.389, 10.482], [2.876, 1.287, 7.699], [7.531, 9.655, 12.055], [8.455, 3.114, 7.766], [5.592, 3.574, 6.018], [2.656, 2.152, 11.376], [9.53, 8.482, 6.361], [0.432, 0.506, 7.69], [6.58, 5.996, 6.075], [1.726, 0.815, 5.412], [0.784, 8.713, 10.114], [4.114, 5.325, 7.009], [0.811, 6.047, 8.701], [7.326, 1.817, 5.736], [7.132, 8.151, 11.466], [3.768, 10.224, 12.044], [4.009, 1.255, 11.529], [4.08, 8.604, 11.932], [1.43, 6.865, 7.449], [8.25, 0.606, 11.688], [1.761, 5.754, 6.298], [7.637, 5.104, 11.621], [1.946, 4.616, 10.842], [8.563, 4.352, 5.466], [3.905, 7.89, 13.36], [5.712, 1.647, 7.85], [3.131, 7.921, 10.791], [5.797, 2.002, 6.279], [8.778, 4.478, 12.559], [2.737, 7.598, 8.08], [9.898, 2.016, 5.771], [8.189, 3.069, 22.774], [9.663, 10.068, 24.159], [2.038, 8.164, 20.991], [9.665, 3.068, 24.159], [1.826, 8.318, 23.056], [4.694, 8.079, 20.122], [0.459, 4.816, 24.526], [2.939, 6.568, 22.771], [6.826, 6.394, 15.671], [5.66, 6.57, 22.577], [8.518, 1.319, 24.587], [3.267, 4.818, 24.585], [8.187, 6.571, 22.775], [9.8, 1.297, 20.755], [3.584, 3.284, 20.593], [1.058, 8.372, 19.2], [0.458, 8.318, 24.529], [0.069, 6.803, 18.065], [5.659, 10.068, 22.578], [6.62, 1.232, 18.731], [9.854, 5.106, 20.237], [8.398, 6.623, 20.47], [0.412, 3.067, 22.571], [5.707, 1.317, 24.534], [2.941, 3.068, 22.77], [8.518, 8.32, 24.588], [4.413, 3.067, 24.161], [2.135, 4.807, 20.946], [7.076, 1.319, 23.063], [3.266, 1.319, 24.584], [4.918, 0.065, 18.424], [7.742, 10.093, 18.755], [7.078, 4.819, 23.061], [7.339, 6.157, 18.827], [6.255, 4.484, 19.25], [8.734, 9.971, 20.441], [0.41, 10.067, 22.572], [6.929, 1.478, 16.743], [0.41, 6.568, 22.572], [8.519, 4.82, 24.586], [3.471, 6.671, 20.635], [7.074, 8.319, 23.064], [1.828, 4.816, 23.056], [2.356, 1.62, 20.891], [3.393, 3.537, 16.835], [0.973, 1.178, 19.49], [4.023, 9.749, 15.661], [4.41, 10.067, 24.162], [9.803, 8.043, 20.26], [3.421, 5.199, 15.678], [2.808, 3.708, 18.763], [1.008, 4.993, 18.999], [1.827, 1.318, 23.055], [9.663, 6.568, 24.158], [1.775, 8.851, 17.157], [5.707, 4.817, 24.531], [9.531, 8.127, 15.634], [4.41, 6.566, 24.161], [5.662, 3.067, 22.577], [3.179, 0.009, 17.32], [7.429, 8.354, 21.01], [2.381, 6.581, 18.977], [3.265, 8.318, 24.583], [2.456, 10.046, 19.248], [0.458, 1.319, 24.526], [5.201, 2.592, 19.628], [4.704, 5.051, 20.384], [7.258, 1.111, 20.837], [9.043, 3.174, 20.518], [2.938, 10.068, 22.771], [8.187, 10.069, 22.774], [5.706, 8.318, 24.536], [2.191, 4.751, 14.07], [0.141, 3.023, 19.142], [5.721, 0.751, 15.201], [0.976, 4.476, 16.999], [7.777, 3.071, 18.925], [4.156, 1.729, 16.43], [9.855, 0.087, 11.871], [4.76, 7.735, 15.313], [7.818, 8.041, 16.82], [7.089, 4.331, 16.004], [5.385, 4.247, 17.358], [9.523, 3.328, 14.668], [0.204, 2.621, 16.368], [7.447, 4.706, 20.992], [1.791, 1.467, 17.567], [10.394, 10.07, 19.034], [0.811, 7.256, 16.148], [3.87, 4.376, 12.963], [7.495, 6.68, 12.082], [4.316, 10.052, 20.513]]}, "structure_after_r2SCAN": {"cell_angstrom": [10.5, 10.5, 30.0], "elements": "O O O Si O Si Si Si Si O O O Si O O Si O O Si O Si O O Si O Si O Si O Si O O O O O Si O O Si O Si O O O O O O Si O O O O O O O Si O Si Si Si Si O Si O O O O O Si O O O O Hf O Hf Hf O O O O O O O O O Hf Hf O O O Hf O Hf O O O O Hf O Hf O O O Hf O Hf Hf O O O O Hf Hf Hf O Hf Hf O Hf O O O Hf Hf Hf O O O Hf O Hf O O O O O O O O Hf O O O Bi O Bi O O O O Bi Bi Bi O O Bi O O O Bi O O Bi", "tags": "10100111100101111100001100001000111111010101001000010001111010110101010022122122122221112121112222212211211121221221111211112212122111212111122211111111111111111111", "positions_angstrom": [[6.251, 4.341, 11.976], [8.64, 5.703, 7.693], [2.715, 9.945, 9.061], [5.654, 4.928, 6.883], [6.681, 10.021, 8.992], [6.185, 1.015, 9.339], [1.358, 3.115, 11.165], [5.272, 3.622, 13.065], [1.307, 4.621, 9.33], [6.353, 4.644, 8.329], [8.553, 8.902, 7.574], [0.375, 3.336, 9.805], [1.719, 0.686, 8.674], [6.392, 9.11, 15.688], [0.408, 2.921, 12.454], [0.037, 10.114, 10.481], [4.806, 1.217, 10.137], [5.947, 3.506, 14.54], [2.967, 1.622, 6.105], [2.766, 3.223, 5.794], [8.082, 9.222, 9.072], [2.188, 3.916, 8.162], [7.886, 7.97, 10.033], [9.407, 3.101, 13.139], [8.873, 7.211, 5.546], [7.969, 4.474, 8.54], [9.904, 9.843, 5.534], [2.728, 4.519, 6.747], [8.404, 1.834, 12.803], [0.227, 0.651, 6.075], [0.451, 7.987, 6.915], [4.494, 1.259, 5.611], [2.012, 2.909, 15.305], [9.202, 10.224, 9.59], [8.143, 4.748, 10.119], [2.362, 8.463, 9.507], [0.979, 0.893, 10.093], [5.566, 8.319, 11.328], [8.563, 2.838, 6.152], [4.984, 2.057, 12.627], [8.208, 5.837, 6.122], [7.375, 1.372, 10.503], [2.876, 1.287, 7.699], [7.557, 9.648, 12.085], [8.455, 3.114, 7.766], [5.592, 3.574, 6.018], [2.676, 2.175, 11.365], [9.53, 8.482, 6.361], [0.432, 0.506, 7.69], [6.58, 5.996, 6.075], [1.726, 0.815, 5.412], [0.796, 8.715, 10.107], [4.114, 5.325, 7.009], [0.811, 6.047, 8.701], [7.326, 1.817, 5.736], [7.142, 8.155, 11.474], [3.788, 10.257, 12.034], [4.035, 1.293, 11.552], [4.108, 8.64, 11.943], [1.43, 6.865, 7.449], [8.269, 0.606, 11.72], [1.761, 5.754, 6.298], [7.642, 5.097, 11.646], [1.993, 4.65, 10.834], [8.563, 4.352, 5.466], [3.973, 7.959, 13.386], [5.712, 1.647, 7.85], [3.147, 7.955, 10.807], [5.797, 2.002, 6.279], [8.812, 4.489, 12.56], [2.737, 7.598, 8.08], [9.898, 2.016, 5.771], [8.124, 3.047, 22.961], [9.597, 10.046, 24.346], [2.024, 8.166, 21.167], [9.599, 3.046, 24.346], [1.76, 8.296, 23.243], [4.647, 8.016, 20.231], [0.393, 4.794, 24.714], [2.873, 6.546, 22.958], [6.689, 6.439, 15.867], [5.594, 6.548, 22.764], [8.452, 1.298, 24.774], [3.201, 4.796, 24.772], [8.122, 6.55, 22.962], [9.758, 1.29, 20.94], [3.552, 3.246, 20.799], [1.02, 8.338, 19.39], [0.392, 8.297, 24.716], [0.04, 6.719, 18.253], [5.593, 10.047, 22.765], [6.568, 1.222, 18.909], [9.823, 5.076, 20.442], [8.368, 6.6, 20.681], [0.347, 3.046, 22.758], [5.641, 1.296, 24.721], [2.875, 3.047, 22.958], [8.453, 8.299, 24.775], [4.347, 3.045, 24.348], [2.091, 4.782, 21.131], [7.01, 1.298, 23.25], [3.2, 1.297, 24.771], [4.871, 0.042, 18.556], [7.718, 10.092, 18.915], [7.012, 4.797, 23.248], [7.311, 6.129, 19.023], [6.217, 4.467, 19.448], [8.684, 9.957, 20.628], [0.344, 10.045, 22.759], [6.846, 1.551, 16.918], [0.345, 6.547, 22.759], [8.454, 4.799, 24.774], [3.428, 6.633, 20.835], [7.008, 8.298, 23.251], [1.762, 4.795, 23.243], [2.291, 1.602, 21.066], [3.313, 3.573, 17.02], [0.912, 1.172, 19.663], [3.885, 9.778, 15.778], [4.344, 10.046, 24.349], [9.766, 8.009, 20.427], [3.423, 5.2, 15.806], [2.767, 3.652, 18.969], [0.978, 4.951, 19.205], [1.761, 1.297, 23.242], [9.598, 6.547, 24.346], [1.703, 8.803, 17.342], [5.642, 4.796, 24.718], [9.404, 8.18, 15.946], [4.345, 6.545, 24.348], [5.596, 3.046, 22.764], [3.104, 0.0, 17.471], [7.397, 8.332, 21.189], [2.344, 6.54, 19.179], [3.2, 8.296, 24.77], [2.408, 10.037, 19.404], [0.392, 1.297, 24.714], [5.157, 2.562, 19.813], [4.662, 5.017, 20.58], [7.202, 1.066, 21.006], [8.998, 3.16, 20.707], [2.872, 10.047, 22.959], [8.121, 10.048, 22.962], [5.64, 8.296, 24.723], [2.195, 4.735, 14.204], [0.062, 3.005, 19.288], [5.637, 0.785, 15.4], [1.075, 4.423, 17.174], [7.721, 3.052, 19.12], [4.072, 1.756, 16.636], [9.869, 0.064, 11.871], [4.672, 7.778, 15.406], [7.667, 8.055, 17.096], [6.987, 4.366, 16.164], [5.326, 4.254, 17.54], [9.58, 3.347, 14.698], [0.188, 2.628, 16.474], [7.397, 4.683, 21.179], [1.669, 1.418, 17.697], [10.358, 10.041, 19.253], [0.69, 7.252, 16.328], [3.869, 4.388, 13.067], [7.502, 6.683, 12.087], [4.26, 9.981, 20.65]]}, "run_times": ["melt and quench of 2 cells with the learned potential PET-MAD, 64 runs (164 atoms): 2,056 to 6,137 s each on 4 vCPUs (AMD EPYC, Intel Xeon).", "r²SCAN relaxation, 128 runs (164 atoms): 102 to 1,683 s each on 16 vCPUs (AMD EPYC, Intel Xeon).", "HSE06 single point, 4 runs (164 atoms): 392 to 1,036 s each on 16 vCPUs (AMD EPYC, Intel Xeon)."]}